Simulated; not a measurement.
{"material": "amorphous SiO₂/largely crystalline HfO₂ with an oxide layer of 50% Sm and 50% Sr", "family": "dipole layers between amorphous silica and largely crystalline hafnia", "design": {"dopant": "Sm", "codopant": "Sr", "share": 50}, "added_cations_1e14_per_cm2": {"Sm": 3.63, "Sr": 3.63}, "method": "Learned potentials made this structure. NEP89 quenched the two films, and PET-MAD relaxed them, and then, with every mass set to 25 u, melted the middle of the stack at 5000 K, held it at 3200 K for 4.5 ps, cooled it to 1400 K in 9 ps and then to 100 K, and relaxed it. r²SCAN in our DFT code at 500 eV (PAW, Γ point, dipole correction) then relaxed it for up to 12 steps, towards 0.12 eV/Å. Atoms tagged 0 stayed where the potentials put them, and those tagged 2 moved as one body. The undoped stacks' and crystalline oxides' values were calculated beforehand in our DFT code, with the same PAW files. A threshold shift is the vacuum step of a blank, which is the same stack with a layer of HfO₂, less this stack's. The learned potential is poor for open 4f shells, so it melted Y in place of Sm, and only the DFT relaxation tells the two apart. There Sm is trivalent, with its 4f electrons held in the core, so their levels are left out of the gap.", "check_against_measurements": "This method missed its check: for six elements, differences between mean shifts were 0.32 V off, where 0.25 was allowed and predicting no change gives 0.44. That supports a large change's direction, and not its size. The other quantities are unchecked. No measured shift was compared for Sm. Measured with Sr alone, in other stacks: the most negative of five caps of unknown dose (Kirsch et al., Applied Physics Letters, 2008), whose shifts were 0.25 to 0.6 V in size (Sivasubramani et al., VLSI Symposium 2007).", "limits": "There is no silicon channel, gate metal or fixed charge, and the layer was put at the interface by hand. The potentials have no explicit long-range electrostatics. PET-MAD's energies favour large dipoles more than r²SCAN's do, so it probably exaggerates differences between layers. The slab's free faces can set its gap. The melt's height is fixed by an assumed volume for each oxide, which the added thickness mostly repeats.", "note": "This is one small glass. Its step scatters from glass to glass by 0.6 to 1.2 V, depending on the layer, so only the mean of many is a prediction. A state's shares are as our DFT code divides it among the atoms, and another division would give other shares.", "caution": "Some of these results are doubtful; see the notes after them.", "zero_of_the_shifts": "The blank only adds HfO₂ to HfO₂, which should shift nothing, yet its vacuum step lies 0.26 ± 0.05 V from that of the stack with no layer, for an unknown cause. So the zero of these shifts is unsure by about that much, and those from the blank were mostly more negative than the measured ones.", "threshold_shift_of_all_cells_V": {"mean": -0.923, "standard_error": 0.067, "cells": 128, "mean_from_the_stack_with_no_layer": -0.659}, "r2SCAN": {"vacuum_step_hafnia_less_silica_eV": 0.497, "slab_gap_eV": 3.516, "highest_filled_state_shares": {"Si": 0.0, "O": 0.95, "Hf": 0.04, "Sm": 0.0, "Sr": 0.0}, "lowest_empty_state_shares": {"Si": 0.23, "O": 0.66, "Hf": 0.02, "Sm": 0.03, "Sr": 0.07}, "threshold_shift_V": -2.025, "largest_force_left_eV_per_angstrom": 0.092, "dopants": {"Sm": {"effective_coordination_number": 5.21, "oxygen_bond_angstrom": 2.314, "share_of_its_oxygens_on_Si": 0.33, "share_of_its_oxygens_on_Hf": 0.61}, "Sr": {"effective_coordination_number": 4.6, "oxygen_bond_angstrom": 2.507, "share_of_its_oxygens_on_Si": 0.71, "share_of_its_oxygens_on_Hf": 0.24}}, "Si_O_Si_bridges": 44, "oxygens_on_one_Si": 8, "O_O_bonds": 0}, "structure_from_the_learned_potentials": {"cell_angstrom": [10.5, 10.5, 29.0], "elements": "Si O O O O O O O O O Si O Si O O Si Si Si O O O O Si O O O O O Si O O Si O O O Si Si O O O O O O O O Si O Si O O Si Si Si O Si Si Si Si O O Si O O Si O O O Si O O Si O O O Hf Hf Hf O O Hf Hf O O O O Hf O O O Hf O O Hf O O O Hf O O Hf Hf Hf O Hf O O O O Hf O Hf O O O Hf Hf O O O O Hf O Hf O Hf O O O O Hf O O O O O O O Hf O O O O Hf Hf Sm Sm Sm Sr O O O Sr Sr O O O Sm O Sr O O O", "tags": "101111111000101100001001001001001111110001001000101111111000110011000111211211111111222211121212121221211221222221112122212122121222112111211222111111111111111111", "positions_angstrom": [[6.994, 4.559, 11.602], [1.604, 3.578, 8.593], [8.945, 1.77, 9.44], [0.228, 3.15, 10.831], [7.415, 5.875, 12.401], [8.054, 9.832, 9.932], [6.63, 0.547, 11.965], [6.056, 4.732, 10.245], [5.455, 9.275, 10.422], [5.848, 6.997, 8.956], [1.526, 3.075, 7.06], [8.261, 9.441, 5.329], [9.322, 2.382, 10.853], [1.726, 1.472, 6.995], [9.678, 6.986, 11.853], [9.946, 6.84, 10.248], [8.939, 3.014, 5.975], [4.393, 4.19, 7.002], [9.164, 0.213, 7.452], [5.529, 4.785, 5.944], [3.601, 0.712, 10.328], [5.599, 0.946, 6.158], [9.341, 0.075, 5.834], [0.265, 9.474, 12.925], [7.541, 5.536, 7.513], [2.897, 3.779, 6.396], [1.919, 2.808, 14.725], [0.413, 10.182, 5.572], [8.28, 0.438, 8.772], [1.969, 6.737, 12.726], [4.138, 5.215, 8.235], [7.196, 8.347, 5.961], [0.223, 5.502, 9.807], [7.351, 8.46, 12.014], [0.814, 10.414, 10.408], [0.487, 0.218, 11.991], [1.369, 9.207, 9.438], [6.054, 3.678, 12.581], [1.435, 9.415, 7.812], [3.192, 10.084, 5.924], [8.231, 4.339, 5.272], [3.917, 2.437, 12.937], [5.116, 2.912, 7.698], [6.744, 0.899, 8.487], [8.432, 6.742, 9.66], [7.1, 5.345, 5.954], [7.702, 2.66, 6.999], [7.386, 6.855, 8.457], [2.874, 8.75, 9.834], [7.171, 6.848, 5.273], [1.146, 4.204, 10.023], [4.936, 5.818, 9.572], [2.659, 1.725, 13.787], [8.229, 3.525, 11.315], [4.096, 9.847, 9.724], [8.253, 7.289, 12.625], [6.858, 9.714, 11.11], [1.708, 10.411, 6.556], [7.702, 8.119, 7.49], [9.097, 1.572, 5.183], [4.726, 3.737, 13.534], [3.871, 5.071, 13.205], [4.488, 10.1, 8.153], [6.295, 1.896, 7.296], [0.278, 8.038, 9.63], [1.549, 1.253, 12.693], [5.653, 8.899, 5.979], [4.717, 10.113, 6.544], [10.487, 3.394, 6.486], [2.332, 4.525, 11.077], [2.971, 5.769, 11.983], [4.039, 6.306, 10.819], [4.832, 5.933, 23.816], [4.038, 4.15, 18.082], [5.24, 5.998, 18.4], [6.27, 9.436, 22.29], [10.481, 2.415, 18.486], [9.101, 7.973, 17.599], [3.778, 5.94, 19.842], [7.998, 0.644, 19.676], [2.542, 7.609, 19.644], [3.959, 7.719, 18.023], [6.564, 7.719, 18.301], [6.55, 5.88, 20.101], [2.39, 5.935, 23.765], [1.02, 2.435, 22.284], [10.082, 9.435, 23.816], [5.156, 0.686, 21.999], [3.739, 2.42, 19.995], [5.205, 2.425, 18.676], [9.126, 9.366, 19.788], [10.404, 7.685, 22.002], [5.36, 9.481, 18.406], [5.157, 7.684, 22.003], [0.748, 6.052, 15.768], [10.406, 4.186, 22.0], [0.076, 9.369, 18.182], [2.39, 2.435, 23.758], [1.345, 5.876, 20.244], [8.936, 4.183, 23.393], [6.273, 2.435, 22.295], [7.969, 4.206, 19.659], [10.082, 5.934, 23.816], [8.027, 7.681, 19.689], [6.591, 9.476, 20.136], [5.156, 4.184, 22.002], [2.432, 0.682, 21.803], [1.049, 7.513, 18.284], [1.021, 5.936, 22.29], [2.39, 9.438, 23.763], [3.684, 4.182, 23.391], [7.641, 2.437, 23.772], [7.684, 4.18, 21.809], [9.414, 0.703, 18.093], [2.541, 4.271, 19.664], [10.18, 5.928, 17.476], [7.684, 0.69, 21.809], [1.231, 2.412, 20.093], [7.683, 7.684, 21.808], [4.831, 9.434, 23.814], [3.684, 0.683, 23.388], [6.554, 0.798, 18.27], [6.27, 5.933, 22.292], [6.521, 2.464, 20.212], [3.685, 7.683, 23.392], [7.64, 9.438, 23.763], [1.243, 4.174, 18.032], [2.434, 4.186, 21.804], [1.258, 9.474, 20.034], [8.935, 7.684, 23.392], [10.084, 2.433, 23.813], [10.404, 0.684, 21.998], [1.472, 0.621, 17.976], [9.067, 2.454, 19.954], [4.831, 2.432, 23.817], [3.794, 9.453, 19.808], [5.579, 9.427, 16.337], [2.656, 0.632, 19.68], [7.641, 5.936, 23.765], [6.535, 4.028, 18.206], [9.056, 5.952, 19.43], [2.433, 7.684, 21.808], [1.021, 9.435, 22.288], [8.936, 0.684, 23.393], [2.921, 10.036, 16.398], [0.515, 7.764, 14.28], [7.288, 7.611, 16.182], [10.087, 2.941, 13.955], [4.06, 0.743, 18.0], [8.613, 7.611, 14.152], [5.124, 3.501, 15.051], [2.801, 4.724, 15.996], [6.206, 0.927, 14.481], [5.802, 5.999, 16.413], [9.204, 3.887, 17.846], [8.569, 5.808, 16.24], [7.225, 4.156, 16.121], [0.995, 9.145, 16.075], [5.242, 2.131, 10.653], [8.024, 2.556, 14.935], [3.4, 0.542, 14.598], [9.61, 1.241, 11.984]]}, "structure_after_r2SCAN": {"cell_angstrom": [10.5, 10.5, 29.0], "elements": "Si O O O O O O O O O Si O Si O O Si Si Si O O O O Si O O O O O Si O O Si O O O Si Si O O O O O O O O Si O Si O O Si Si Si O Si Si Si Si O O Si O O Si O O O Si O O Si O O O Hf Hf Hf O O Hf Hf O O O O Hf O O O Hf O O Hf O O O Hf O O Hf Hf Hf O Hf O O O O Hf O Hf O O O Hf Hf O O O O Hf O Hf O Hf O O O O Hf O O O O O O O Hf O O O O Hf Hf Sm Sm Sm Sr O O O Sr Sr O O O Sm O Sr O O O", "tags": "101111111000101100001001001001001111110001001000101111111000110011000111211211111111222211121212121221211221222221112122212122121222112111211222111111111111111111", "positions_angstrom": [[7.026, 4.486, 11.491], [1.604, 3.578, 8.593], [8.975, 1.747, 9.424], [0.287, 3.073, 10.844], [7.387, 5.821, 12.282], [8.064, 9.764, 9.848], [6.663, 0.502, 11.826], [6.127, 4.66, 10.105], [5.453, 9.204, 10.363], [5.848, 6.997, 8.956], [1.526, 3.075, 7.06], [8.261, 9.441, 5.329], [9.362, 2.338, 10.848], [1.726, 1.472, 6.995], [9.704, 6.871, 11.778], [9.977, 6.761, 10.184], [8.939, 3.014, 5.975], [4.393, 4.19, 7.002], [9.164, 0.213, 7.452], [5.529, 4.785, 5.944], [3.566, 0.624, 10.325], [5.599, 0.946, 6.158], [9.341, 0.075, 5.834], [0.196, 9.329, 12.75], [7.541, 5.536, 7.513], [2.897, 3.779, 6.396], [2.141, 2.452, 14.675], [0.413, 10.182, 5.572], [8.28, 0.438, 8.772], [2.08, 6.659, 12.62], [4.138, 5.215, 8.235], [7.196, 8.347, 5.961], [0.231, 5.415, 9.777], [7.357, 8.384, 11.885], [0.793, 10.357, 10.304], [0.466, 0.102, 11.892], [1.377, 9.134, 9.408], [6.069, 3.59, 12.422], [1.435, 9.415, 7.812], [3.192, 10.084, 5.924], [8.231, 4.339, 5.272], [3.932, 2.29, 12.696], [5.116, 2.912, 7.698], [6.744, 0.899, 8.487], [8.454, 6.709, 9.624], [7.1, 5.345, 5.954], [7.702, 2.66, 6.999], [7.386, 6.855, 8.457], [2.88, 8.658, 9.791], [7.171, 6.848, 5.273], [1.17, 4.143, 10.037], [4.988, 5.768, 9.549], [2.801, 1.454, 13.599], [8.282, 3.501, 11.228], [4.08, 9.777, 9.712], [8.256, 7.209, 12.479], [6.868, 9.651, 11.012], [1.708, 10.411, 6.556], [7.702, 8.119, 7.49], [9.097, 1.572, 5.183], [4.766, 3.509, 13.397], [3.899, 4.876, 13.186], [4.488, 10.1, 8.153], [6.295, 1.896, 7.296], [0.303, 7.947, 9.55], [1.572, 1.073, 12.598], [5.653, 8.899, 5.979], [4.717, 10.113, 6.544], [10.487, 3.394, 6.486], [2.408, 4.45, 11.013], [3.069, 5.641, 11.956], [4.164, 6.204, 10.851], [5.034, 5.6, 23.496], [4.172, 3.81, 17.823], [5.398, 5.655, 18.156], [6.473, 9.103, 21.97], [10.654, 2.084, 18.18], [9.208, 7.644, 17.342], [3.944, 5.633, 19.543], [8.16, 0.336, 19.353], [2.677, 7.291, 19.323], [4.049, 7.433, 17.706], [6.653, 7.394, 18.061], [6.747, 5.558, 19.81], [2.593, 5.602, 23.445], [1.223, 2.102, 21.964], [10.285, 9.102, 23.496], [5.358, 0.353, 21.678], [3.937, 2.086, 19.735], [5.356, 2.106, 18.402], [9.292, 9.061, 19.494], [10.607, 7.352, 21.682], [5.493, 9.168, 18.173], [5.36, 7.351, 21.683], [0.907, 5.699, 15.511], [10.609, 3.853, 21.68], [0.216, 9.059, 17.89], [2.593, 2.102, 23.438], [1.518, 5.547, 19.912], [9.139, 3.851, 23.073], [6.476, 2.102, 21.975], [8.147, 3.876, 19.371], [10.285, 5.602, 23.496], [8.202, 7.364, 19.373], [6.776, 9.17, 19.82], [5.359, 3.851, 21.682], [2.634, 0.35, 21.483], [1.165, 7.186, 17.977], [1.224, 5.603, 21.97], [2.593, 9.106, 23.443], [3.887, 3.85, 23.071], [7.844, 2.105, 23.452], [7.887, 3.848, 21.489], [9.544, 0.394, 17.756], [2.695, 3.943, 19.366], [10.306, 5.594, 17.192], [7.886, 0.357, 21.489], [1.43, 2.088, 19.773], [7.886, 7.352, 21.488], [5.034, 9.101, 23.494], [3.887, 0.35, 23.068], [6.699, 0.47, 17.941], [6.473, 5.601, 21.972], [6.734, 2.113, 19.883], [3.888, 7.35, 23.072], [7.843, 9.105, 23.443], [1.367, 3.852, 17.744], [2.637, 3.854, 21.484], [1.44, 9.145, 19.703], [9.138, 7.351, 23.072], [10.287, 2.1, 23.493], [10.607, 0.351, 21.678], [1.598, 0.334, 17.696], [9.268, 2.134, 19.643], [5.034, 2.099, 23.497], [3.969, 9.149, 19.536], [5.642, 9.124, 16.055], [2.812, 0.33, 19.379], [7.844, 5.603, 23.445], [6.655, 3.755, 17.974], [9.224, 5.611, 19.12], [2.636, 7.352, 21.488], [1.224, 9.102, 21.968], [9.139, 0.351, 23.073], [3.135, 9.658, 16.106], [0.523, 7.521, 14.126], [7.31, 7.355, 15.884], [10.278, 2.523, 14.061], [4.202, 0.441, 17.723], [8.627, 7.544, 13.981], [5.2, 3.126, 14.865], [2.974, 4.474, 15.808], [6.316, 0.587, 14.357], [5.845, 5.67, 16.14], [9.328, 3.538, 17.488], [8.744, 5.522, 15.871], [7.378, 3.823, 15.855], [1.053, 8.887, 15.855], [5.24, 2.049, 10.539], [8.12, 2.124, 14.696], [3.602, 0.212, 14.229], [9.626, 1.156, 11.93]]}, "notes_on_the_results": {"known_limit": "Where our DFT code holds a lanthanide's 4f shell in the core, it uses pslibrary's PAW files with an added f projector. That projector was set by agreement with VASP, so a repeat in VASP isn't wholly independent. "}, "run_times": ["melt and quench of 2 cells with the learned potential PET-MAD, 64 runs (162 atoms): 2,085 to 5,682 s each on 4 vCPUs (AMD EPYC, Intel Xeon).", "r²SCAN relaxation in our DFT code, 128 runs (162 atoms): 158 to 825 s each on 16 vCPUs (AMD EPYC, Intel Xeon).", "HSE06 single point in our DFT code, 4 runs (162 atoms): 717 to 1,024 s each on 16 vCPUs (Intel Xeon)."]}